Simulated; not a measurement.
{"series": "CH3CH2I* → C2H5* + I* on Mo(110)", "what_changes": "the layer that covers the face", "about": "These values are gathered from the members' own records, and the series may have further members that aren't given here. A pair of members is compared in the methods that have both. The methods disagree on it if two put it in opposite orders, each by more than any stated margin, and it's otherwise too close to tell if one is within that margin. Signs are counted likewise. A percentage is null where the mean size is within the margin. Agreement between methods doesn't show that they're right.", "quantities": [{"quantity": "the top above the free molecule, in eV", "methods_and_checks": ["Plane-wave PAW DFT. rev-vdW-DF2 made the structures and vibrations, from starts that learned potentials proposed, and r²SCAN+rVV10, optB88-vdW and RPBE are single points on those structures. optB88-vdW is close kin to rev-vdW-DF2, so their agreement shows little. RPBE has no dispersion, so it binds large fragments too weakly, to the slab and to each other. A star marks what is adsorbed. Energies are electronic, with no zero-point energy unless they say so. PET-MAD ran with D3 dispersion. A covered cell keeps its whole layer, and no barrier to getting through that is counted. Against 15 barriers of small molecules on Ru, Rh, Ir and NiAl, derived from measurements (three are those of functionals that match molecular beams, one of them RPBE), the mean absolute error was 0.41 eV (46% of the mean size) in rev-vdW-DF2, 0.50 (55%) in r²SCAN+rVV10, 0.35 (39%) in optB88-vdW and 0.16 (18%) in RPBE. On average rev-vdW-DF2 put the 7 from the gas 0.56 eV (77%) too low, the 5 splittings on the surface 0.29 eV (31%) too low and the 3 recombinations 0.28 eV (22%) too high. In rev-vdW-DF2, 29 differences between them of over 0.2 eV (0.87 on average) were 58% off, and 86% had the right sign. So rev-vdW-DF2 missed our pass mark (0.2 eV and 25%, with differences under 50% off and 85% right in sign). RPBE met it. Trends between faces are barely tested. No measured case had a halogen, a precursor or a large ligand, or was on Mo or a silicide. That check is of clean faces. Among spectators only two values were checked, water's binding among O on Ru and CO's barrier to burning among O on Rh (with 0.44 of a layer, against the measured 0.5), and the mean absolute error was 0.18 eV (20% of the mean size) in rev-vdW-DF2, 0.33 (37%) in r²SCAN+rVV10, 0.18 (21%) in optB88-vdW and 0.27 (30%) in RPBE. These are too few for a pass."], "members": [{"member": "none", "rev-vdW-DF2": -1.16, "r²SCAN+rVV10": -1.31, "optB88-vdW": -1.15, "RPBE": -0.24}, {"member": "PhMe*, 2 in the cell, or 1.1 a nm² (PhMe is toluene, C7H8)", "note": "Its own record lists doubts.", "rev-vdW-DF2": -1.18, "r²SCAN+rVV10": -1.3, "optB88-vdW": -1.21, "RPBE": -0.18}, {"member": "C6H6*, 3 in the cell, or 1.7 a nm² (C6H6 is benzene, C6H6)", "note": "Its own record lists doubts.", "rev-vdW-DF2": -1.3, "r²SCAN+rVV10": -1.43, "optB88-vdW": -1.33, "RPBE": -0.09}, {"member": "PhEt*, 3 in the cell, or 1.7 a nm² (PhEt is ethylbenzene, C8H10)", "note": "Its own record lists doubts.", "rev-vdW-DF2": -0.98, "r²SCAN+rVV10": -1.31, "optB88-vdW": -1.08, "RPBE": 0.26}, {"member": "CH2CHCHCH2*, 2 in the cell, or 1.8 a nm²", "note": "The saddle's mode hardly changes the reacting C–I distance, so it's mainly another motion, such as a turn, a slide or an approach to the slab. Its own record lists doubts. ", "rev-vdW-DF2": -1.07, "r²SCAN+rVV10": -1.19, "optB88-vdW": -1.13, "RPBE": -0.08}, {"member": "(Cp)*, 4 in the cell, or 2.3 a nm² (Cp is cyclopentadienyl, C5H5)", "note": "Its own record lists doubts.", "rev-vdW-DF2": -1.05, "r²SCAN+rVV10": -1.15, "optB88-vdW": -1.1, "RPBE": 0.23}, {"member": "acac*, 4 in the cell, or 2.3 a nm² (acac is acetylacetonate, C5H7O2)", "note": "Its own record lists doubts. ", "r²SCAN+rVV10": -0.43, "optB88-vdW": -0.37, "RPBE": 1.34}, {"member": "CH2CHCH2*, 3 in the cell, or 2.7 a nm²", "note": "Its own record lists doubts.", "rev-vdW-DF2": -0.83, "r²SCAN+rVV10": -1.04, "optB88-vdW": -0.94, "RPBE": 0.23}, {"member": "(CH3)3CN*, 5 in the cell, or 2.9 a nm²", "note": "Its own record lists doubts.", "rev-vdW-DF2": -0.67, "r²SCAN+rVV10": -0.86, "optB88-vdW": -0.73, "RPBE": 1.07}, {"member": "PF3*, 4 in the cell, or 3.6 a nm²", "note": "Its own record lists doubts.", "rev-vdW-DF2": -1.6, "r²SCAN+rVV10": -1.66, "optB88-vdW": -1.68, "RPBE": -0.4}, {"member": "Br*, 6 in the cell, or 5.3 a nm²", "note": "Its own record lists doubts. ", "rev-vdW-DF2": -0.45, "r²SCAN+rVV10": -0.48, "optB88-vdW": -0.49, "RPBE": 0.8}, {"member": "I*, 6 in the cell, or 5.3 a nm²", "note": "Its own record lists doubts.", "rev-vdW-DF2": -0.16, "r²SCAN+rVV10": -0.17, "optB88-vdW": -0.15, "RPBE": 1.3}, {"member": "Cl*, 10 in the cell, or 8.9 a nm²", "note": "The saddle's mode hardly changes the reacting C–I distance, so it's mainly another motion, such as a turn, a slide or an approach to the slab. Its own record lists doubts.", "rev-vdW-DF2": 1.14, "r²SCAN+rVV10": 0.9, "optB88-vdW": 1.2, "RPBE": 2.88}, {"member": "CO*, 12 in the cell, or 10.7 a nm²", "rev-vdW-DF2": 0.56, "r²SCAN+rVV10": 0.41, "optB88-vdW": 0.64, "RPBE": 2.73}, {"member": "F*, 12 in the cell, or 10.7 a nm²", "note": "Its own record lists doubts. ", "rev-vdW-DF2": -0.78, "r²SCAN+rVV10": -0.92, "optB88-vdW": -0.82}, {"member": "O*, 12 in the cell, or 10.7 a nm²", "note": "Its own record lists doubts. ", "r²SCAN+rVV10": -0.55, "optB88-vdW": -0.35, "RPBE": 0.97}]}]}